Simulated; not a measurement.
{"formula": "Ca2MnTa2O8", "space_group": "C2/c", "property": "surface energy and band edges", "of": {"face": "(1 0 0)", "termination": "half a plane of Mn, with O at 1.11 Å beneath it as cut"}, "method": {"name": "r²SCAN+U (U = 1.7 eV on Mn) on a slab, with HSE06 for the band edges that are marked so", "program": "dft", "known_error": "Magnets with a gap are untested, and on ten faces of other crystals ionisation energies were on average 0.8 eV too low in r²SCAN and 0.4 eV off in HSE06, and up to 1.7 and 1.1 too low. No slab in those tests had a U."}, "notes": ["The slab was started in the crystal's magnetic order, and no other was tried at the face.", "The moments are sizes, for each element's outermost atoms, however deep those lie. Each is within a sphere whose radius is about 0.4 of its atom's shortest bond, so a change in that bond at the face changes the value by that alone.", "The cut leaves half of one plane on each side, and a face that ends in a whole plane can have very different values.", "The cut breaks 17.4 Mn–O (2.13 to 2.35 Å) bonds per nm², for the two new faces together.", "With a U, the d or f electrons at a face may have several states, and no other was sought.", "The slab is bare and stoichiometric. A learned potential (PET-OMat) chose its cut and starting positions, from which r²SCAN+U relaxed it, with its middle held. A reconstruction may have been missed.", "The values leave out spin–orbit coupling.", "The remaining notes are on the crystal's structure and ground state.", "In our tests on oxides of divalent Mn or Ni, the gap in r²SCAN with a U was mostly too narrow, by up to 1.8 eV.", "r²SCAN+U can choose the wrong magnetic order, or give one to a crystal that really has none."], "structure": {"cell": {"a": 18.979, "b": 6.353, "c": 5.442, "beta": 91.67}, "sites": [["Ca", "8f", 0.2093, 0.1742, 0.2446], ["Mn", "4e", 0, 0.1422, 0.25], ["Ta", "8f", 0.1136, 0.3528, 0.7529], ["O", "8f", 0.0586, 0.1519, 0.5898], ["O", "8f", 0.0717, 0.3785, 0.0847], ["O", "8f", 0.1829, 0.438, 0.4954], ["O", "8f", 0.1856, 0.155, 0.8429]], "relaxed_in": "r²SCAN+U (U = 1.7 eV on Mn)", "starting_structure": "a calculated one from the Materials Project", "slab": {"atoms": 156, "thickness_A": 28.5, "surface_cell": {"a": 5.44, "b": 12.71, "gamma": 90.0}}}, "values": {"surface_energy_J_per_m2": 0.77, "ionisation_energy_eV": 5.23, "electron_affinity_eV": 1.79, "ionisation_energy_hse06_eV": 5.84, "electron_affinity_hse06_eV": 1.41, "gap_at_face_eV": 3.44, "tensile_surface_stress_averaged_over_directions_N_per_m": -1.8, "outer_atoms_move_out_from_slab_middle_A": {"Mn": -0.6}, "moment_within_spheres_of_topmost_atoms_μB": {"Mn": 3.9}, "their_moment_within_spheres_in_the_crystal_μB": {"Mn": 4.23}}, "ground_state": {"method": "r²SCAN+U", "program": "dft", "energy_above_hull_meV_per_atom": 78, "magnetic_order": "antiferromagnetic"}, "run_times": {"this_property": ["The learned potential PET-OMat, first guess at the structure, which DFT may not use (52 atoms): 11 s on 4 vCPUs (AMD EPYC).", "The learned potential PET-OMat, screening and relaxations of candidate slabs, 5 runs: from 9 s (at most 96 atoms) to 31 min (at most 200 atoms, 12 faces) on 16 vCPUs, summing to 43 min.", "r²SCAN+U relaxation in a fixed cell, 8 runs (spin-polarised, cell with vacuum): from 44 s (52 atoms, 6 k-points, 6 steps) to 6.4 min (104 atoms, 6 k-points, 8 steps) on 16 vCPUs, summing to 24 min.", "r²SCAN+U single point, 15 runs (spin-polarised): from 13 s (52 atoms, 16 k-points) to 2.8 min (156 atoms, 8 k-points, cell with vacuum) on 16 vCPUs, summing to 18 min.", "r²SCAN+U single point with band energies, 5 runs (spin-polarised): from 37 s (52 atoms, 12 k-points, bands at 1 k-point) to 8.8 min (104 atoms, 8 k-points, bands at 22 k-points, cell with vacuum) on 16 vCPUs, summing to 24 min.", "HSE06 single point with band energies (52 atoms, 12 k-points, bands at 3 k-points, spin-polarised): 2.2 min on 32 vCPUs (Intel Xeon).", "HSE06 single point, 4 runs (spin-polarised, cell with vacuum): from 2.3 min (52 atoms, 6 k-points) to 4.3 min (104 atoms, 3 k-points) on 16 vCPUs (AMD EPYC), summing to 12 min.", "Together these used 34 vCPU-hours.", "These runs were for 4 cuts of its faces together."]}}